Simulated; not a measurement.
{"formula": "ZnGeAs2", "space_group": "I-42d", "property": "the elastic constants, and the bulk, shear and Young's moduli", "method": {"name": "small strains, starting from the crystal as relaxed in vdW-DF2", "program": "VASP 6.6.1", "run_in": "vdW-DF2", "as_run": ["VASP strained the relaxed crystal, in vdW-DF2."], "in_general": "The cell is strained slightly along each independent direction, its atoms are relaxed, and the elastic constants are read from the stresses, in the ground state's own method and magnetic order. The moduli are Hill's means for a dense polycrystal at 0 K. They say how a perfect crystal gives at first, and nothing of when it yields or breaks. Our DFT code, VASP or ABINIT gives the forces and stresses, and our own scripts fit the constants to them. Outside our DFT code they also relax the atoms, and they correct VASP's stress for its cutoff."}, "notes": ["VASP strained the relaxed crystal, in vdW-DF2."], "structure": {"cell": {"a": 5.931, "c": 11.739}, "sites": [["Zn", "4a", 0, 0, 0], ["Ge", "4b", 0, 0, 0.5], ["As", "8d", 0.2498, 0.25, 0.125]], "relaxed_in": "vdW-DF2", "starting_structure": "a measured one from the Crystallography Open Database"}, "values": {"bulk_modulus_in_GPa": 45, "shear_modulus_in_GPa": 30, "Young's_modulus_in_GPa": 75}, "notes_on_the_results": {"notes": ["Elastic constants in GPa (atoms relaxed under strains of about 2%, x along a and y in the plane of a and b): C₁₁ = 73.8, C₁₂ = 31.0, C₁₃ = 31.5, C₃₃ = 73.2, C₄₄ = 39.1, C₆₆ = 38.0.", "A polycrystal, by Hill's mean: bulk modulus 45.5 GPa, shear modulus 30.4 GPa, Young's modulus 74.5 GPa, Poisson's ratio 0.23."]}, "run_times": {"this_calculation": ["The learned potential PET-OMat, finite-difference Hessian to precondition DFT's relaxation, 4 runs (8 atoms): 9 to 10 s each on 4 vCPUs (Intel Xeon), summing to 37 s.", "VASP, vdW-DF2 relaxation in a fixed cell for the elastic constants, 4 runs (8 atoms, 12×12×12 k-mesh, 3 steps): 16 to 45 min each on 16 vCPUs, summing to 2.0 h.", "Together these used 32 vCPU-hours."]}}